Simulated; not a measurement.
{"step": "HCOOH* → HCOO* + H*", "covered_by": "C6H6*, 3 in the cell, or 1.7 a nm²", "abbreviations": {"C6H6": "benzene, C6H6"}, "face": "Mo(110)", "about": "Part of a network of reactions for the thermal atomic layer deposition of Mo on itself. The slab was cut from the crystal at rev-vdW-DF2's lattice (a = 3.149 Å), and is 6.7 Å thick, with its lowest 50% of atoms held. In rev-vdW-DF2's tests of this slab with Cl, CO and an adatom, a finer k-mesh than the energies' moved an energy of adsorption by up to 0.03 eV (1.5%), a wider cell (where the site was the same) by 0.02 eV (0.8%), and more held layers by 0.02 eV (0.9%), where the percentages are of those energies' mean size. ", "method": "Plane-wave PAW DFT in our DFT code. rev-vdW-DF2 made the structures and vibrations, from starts that learned potentials proposed, and r²SCAN+rVV10, optB88-vdW and RPBE are single points on those structures. optB88-vdW is close kin to rev-vdW-DF2, so their agreement shows little. RPBE has no dispersion, so it binds large fragments too weakly, to the slab and to each other. A star marks what is adsorbed. Energies are electronic, with no zero-point energy unless they say so. PET-MAD ran with D3 dispersion. The slab is Mo100, with its lowest 50 atoms held, in a cell of 1.75 nm² by 22.5 Å, with a dipole correction. Its k-mesh is 2×2 shifted for structures and 3×3 for energies, which are extrapolated from a Gaussian smearing of 0.2 eV. Each energy had a search for lower electronic states. rev-vdW-DF2's also tested for a magnet, and the other methods have spin only where it found one. In a bond or a structure the slab's atoms are marked (s) and the layer's (l), and z is from the slab's highest atom under the layer alone. Atoms count as bonded within 1.22 times the sum of their covalent radii plus 0.1 Å, and hollows of different stacking aren't told apart. Wavenumbers are with the slab held still, so by the reduced mass the stretch of a bond to one of its atoms is too low, by up to about half where that atom is much the lighter. The layer is held still too, so the stretch of a heavy atom's bond to one of its light atoms can be several times too low. The layer's copies are spectators, and whatever the equation names is added to them. Every structure has that same count, which stay whole on the slab but are arranged anew, and its energy is taken against the layer alone, as its own search arranged it, which needn't be the lowest way. What is added can squeeze the spectators into the rest of a small cell, which can cost more than on a wide face at this coverage. Only a metal atom that is added, bare or in a complex, may bond to spectators, and not if one of its ligands is their like. Any other bond to one counts as another species, and so as another step. Whether such a layer would form, or last at a process's temperature, isn't tested here. Each reactant and product is at its lowest found, in a cell of its own with the whole layer.", "the_layer_alone_in_rev-vdW-DF2": {"copies_by_their_bonds": {"C to 1 Mo (×3); C to 2 Mo (×2); C to 3 Mo": 3}}, "search": "The learned potential PET-MAD began 18 scans and 40 guesses with the bonds half made, tried tops in 64 further arrangements of the spectators, and refined the lowest. DFT tried 3 of its lowest paths, and a lower one may exist. Moves between sites, of the spectators too, are taken to be faster than the step.", "known_errors": ["Against 15 barriers of small molecules on Ru, Rh, Ir and NiAl, derived from measurements (three are those of functionals that match molecular beams, one of them RPBE), the mean absolute error was 0.41 eV (46% of the mean size) in rev-vdW-DF2, 0.50 (55%) in r²SCAN+rVV10, 0.35 (39%) in optB88-vdW and 0.16 (18%) in RPBE. On average rev-vdW-DF2 put the 7 from the gas 0.56 eV (77%) too low, the 5 splittings on the surface 0.29 eV (31%) too low and the 3 recombinations 0.28 eV (22%) too high. In rev-vdW-DF2, 29 differences between them of over 0.2 eV (0.87 on average) were 58% off, and 86% had the right sign. So rev-vdW-DF2 missed our pass mark (0.2 eV and 25%, with differences under 50% off and 85% right in sign). RPBE met it. Trends between faces are barely tested. No measured case had a halogen, a precursor or a large ligand, or was on Mo or a silicide.", "That check is of clean faces. Among spectators only two values were checked, water's binding among O on Ru and CO's barrier to burning among O on Rh (with 0.44 of a layer, against the measured 0.5), and the mean absolute error was 0.18 eV (20% of the mean size) in rev-vdW-DF2, 0.33 (37%) in r²SCAN+rVV10, 0.18 (21%) in optB88-vdW and 0.27 (30%) in RPBE. These are too few for a pass.", "A lower arrangement may exist. A fragment that is no step's reactant has seldom had such a start.", "Of 161 random states and tops on covered faces, a search twice as long from another seed found one lower by over 0.1 eV for 29 (18%), by 1.12 eV at most, and only a higher one for 25. It found one for 1 of the 2 that had none.", "In 14 random cases with no spin in the narrower cells, VASP's r²SCAN+rVV10 gave the saddles' heights over their two ends within 0.008 eV of this program's on average (1.0% of their mean size), and 0.04 eV at worst."], "outcome": "The top is a saddle that was converged on DFT's forces, with a negative curvature along its mode. DFT relaxations from its two sides gave the structures before and after it. Those could stop at 0.05 eV/Å, so either may be a shelf and no true minimum.", "top_above_the_reactants_eV": {"covered": {"rev-vdW-DF2": 0.51, "r²SCAN+rVV10": 0.51, "optB88-vdW": 0.59, "RPBE": 0.54, "range": "0.08 eV, 15% of their mean size (0.08 eV without RPBE)"}, "clean": {"rev-vdW-DF2": 0.6, "r²SCAN+rVV10": 0.62, "optB88-vdW": 0.68, "RPBE": 0.6}}, "top_above_the_free_molecule_eV": {"covered": {"rev-vdW-DF2": -1.17, "r²SCAN+rVV10": -1.4, "optB88-vdW": -1.13, "RPBE": -0.01, "range": "1.39 eV, 150% of their mean size (0.27 eV without RPBE)", "signs": "too near zero to tell"}, "clean": {"rev-vdW-DF2": -1.09, "r²SCAN+rVV10": -1.32, "optB88-vdW": -1.04, "RPBE": -0.07}}, "top_above_the_products_eV": {"covered": {"rev-vdW-DF2": 1.71, "r²SCAN+rVV10": 1.82, "optB88-vdW": 1.76, "RPBE": 1.5, "range": "0.32 eV, 19% of their mean size (0.11 eV without RPBE)"}, "clean": {"rev-vdW-DF2": 1.74, "r²SCAN+rVV10": 1.86, "optB88-vdW": 1.79, "RPBE": 1.66}}, "reaction_energy_eV": {"covered": {"rev-vdW-DF2": -1.21, "r²SCAN+rVV10": -1.31, "optB88-vdW": -1.16, "RPBE": -0.96, "range": "0.35 eV, 30% of their mean size (0.15 eV without RPBE)", "signs": "agree"}, "clean": {"rev-vdW-DF2": -1.14, "r²SCAN+rVV10": -1.24, "optB88-vdW": -1.11, "RPBE": -1.06}}, "rise_of_the_top_from_the_clean_face_eV": {"rev-vdW-DF2": -0.08, "r²SCAN+rVV10": -0.09, "optB88-vdW": -0.09, "RPBE": 0.07, "range": "0.16 eV, of values near zero (0.01 eV without RPBE)", "signs": "differ, but only by RPBE's"}, "rates": {"about": "By transition-state theory, at kT/h over the highest in free energy of the top and the two sides, with no tunnelling, diffusion or count of equivalent paths. Where two fragments meet, a constant is per site, and is to be multiplied by both coverages. The adsorbate's atoms vibrate harmonically on a rigid slab, with imaginary modes and those under 50 cm⁻¹ raised to that, which understates the entropy of what is loosely bound. They leave out the layer's own vibrations and the entropy of its arrangements.", "°C": [200, 300, 400], "forward": {"rev-vdW-DF2_zero_point_change_to_the_top_eV": -0.18, "rev-vdW-DF2_prefactor_over_the_top_at_300_°C_per_s": "8.3e+12", "log10_rate_constant_per_s": {"rev-vdW-DF2": [9.4, 10.0, 10.5], "r²SCAN+rVV10": [9.3, 10.0, 10.5], "optB88-vdW": [8.5, 9.3, 9.9], "RPBE": [9.0, 9.7, 10.2], "range": [0.9, 0.7, 0.6], "range_without_RPBE": [0.9, 0.7, 0.6]}}, "backward": {"rev-vdW-DF2_zero_point_change_to_the_top_eV": -0.06, "rev-vdW-DF2_prefactor_over_the_top_at_300_°C_per_s": "1.5e+13", "log10_rate_constant_per_s": {"rev-vdW-DF2": [-4.6, -1.4, 0.8], "r²SCAN+rVV10": [-5.7, -2.3, 0.0], "optB88-vdW": [-5.0, -1.8, 0.5], "RPBE": [-2.3, 0.5, 2.4], "range": [3.4, 2.8, 2.4], "range_without_RPBE": [1.1, 0.9, 0.8]}}, "from_the_gas": {"about": "Of an ideal gas that is trapped at every collision, and then either leaves or takes this step, on 15 sites a nm². It assumes a free way to where the path begins, which may be a ready hole in the layer, so the real chance may be orders of magnitude lower.", "collisions_per_site_and_s_at_10_Pa": [12000.0, 11000.0, 10000.0], "log10_chance_per_collision_if_the_way_in_is_free": {"rev-vdW-DF2": [0.0, 0.0, 0.0], "r²SCAN+rVV10": [0.0, 0.0, 0.0], "optB88-vdW": [0.0, 0.0, 0.0], "RPBE": [-3.2, -3.4, -3.5], "range": [3.2, 3.4, 3.5], "range_without_RPBE": [0.0, 0.0, 0.0]}}}, "in_rev-vdW-DF2": {"apart": {"HCOOH*": "O to 2 Mo; C to 1 Mo; O to 1 Mo", "H*": "H to 3 Mo", "HCOO*": "O to 2 Mo (×2); C to 2 Mo"}, "along_the_path": {"before": {"eV_against_the_top_on_the_structures_mesh": -0.37, "parting_O4–H5_Å": 0.98, "bonded": "O to 2 Mo; C to 3 Mo; O to 1 Mo"}, "top": {"eV_against_the_top_on_the_structures_mesh": 0.0, "parting_O4–H5_Å": 1.26, "bonded": "O to 2 Mo; C to 2 Mo; O to 1 Mo; H to 1 Mo"}, "after": {"eV_against_the_top_on_the_structures_mesh": -1.61, "parting_O4–H5_Å": 2.93, "bonded": "O to 2 Mo; C to 3 Mo; O to 1 Mo; H to 3 Mo"}}, "at_the_top": {"bonds_to_the_slab_Å": {"O1–Mo(s)": [2.1, 2.26], "C2–Mo(s)": [2.3, 2.65], "O4–Mo(s)": [2.18], "H5–Mo(s)": [2.05]}, "own_bonds_Å": {"O1–C2": 1.4, "C2–H3": 1.1, "C2–O4": 1.4}, "bader_charge_e": -1.25, "bader_charges_e": {"O1": -1.08, "C2": 0.66, "H3": 0.05, "O4": -1.0, "H5": 0.12}, "work_function_eV": {"the_layer_alone": 3.73, "with_it": 3.75}, "wavenumbers_cm-1": "1317i 139 178 231 321 362 426 603 827 861 989 1075 1149 1227 2929", "to_the_nearest_spectators_Å": ["O1–H(l) 2.34", "O4–H(l) 2.69", "H3–H(l) 3.01"], "structure_Å": "O1 0.00 0.00 1.57; C2 1.38 0.20 1.72; H3 1.82 -0.46 2.49; O4 1.66 1.54 2.04; H5 0.86 2.23 1.35; Mo(s) 0.12 -1.24 -0.11; Mo(s) -0.82 1.33 -0.06; Mo(s) 2.07 1.42 -0.10; H(l) -1.91 0.92 2.56; H(l) 2.86 3.88 2.55; H(l) 3.46 -2.98 2.60"}}, "notes": ["Some of the clean face's values are from a cell of another width."], "doubts": ["The barrier to getting through the layer from the gas has no estimate here, and may be what limits this step."], "run_times": ["a search for a fragment's layers with the learned potential PET-MAD (172 atoms): 2,164 s on 16 vCPUs (Intel Xeon).", "anneals by molecular dynamics, and relaxations with a learned potential, and not DFT (136 atoms): 90 s on one shared H100.", "relaxations with a learned potential, and not DFT (136 atoms): 2 s on one shared H100.", "rev-vdW-DF2 relaxation of a slab in our DFT code, 4 runs (136 atoms): 226 to 452 s each on 16 vCPUs (AMD EPYC).", "rev-vdW-DF2 single point on a slab in our DFT code, with a search for lower electronic states, 4 runs (136 to 141 atoms): 117 to 1,660 s each on 16 vCPUs (AMD EPYC, Intel Xeon).", "a search for a fragment's poses with the learned potential PET-MAD (105 atoms): 440 s on 16 vCPUs (AMD EPYC).", "a search for a step's saddles with the learned potential PET-MAD, 2 runs (105 to 141 atoms): 1,295 to 1,595 s each on 16 vCPUs (Intel Xeon).", "a search for a fragment's poses among spectators with the learned potential PET-MAD (141 atoms): 473 s on 16 vCPUs (Intel Xeon).", "rev-vdW-DF2 search for a saddle and its ends in our DFT code, with the learned potential PET-MAD choosing the steps (141 atoms): 1,914 s on 16 vCPUs (AMD EPYC).", "r²SCAN+rVV10 single point on a slab in our DFT code, with a search for lower electronic states, 2 runs (136 to 141 atoms): 258 to 685 s each on 16 vCPUs (AMD EPYC, Intel Xeon).", "optB88-vdW single point on a slab in our DFT code, with a search for lower electronic states, 2 runs (136 to 141 atoms): 293 to 295 s each on 16 vCPUs (Intel Xeon).", "RPBE single point on a slab in our DFT code, with a search for lower electronic states, 2 runs (136 to 141 atoms): 91 to 112 s each on 16 vCPUs (AMD EPYC, Intel Xeon).", "rev-vdW-DF2 force constants of an adsorbate by finite differences in our DFT code (141 atoms): 2,154 s on 16 vCPUs (Intel Xeon)."]}